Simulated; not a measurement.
{"formula": "Cs2NpSnTe4", "space_group": "P2/m", "property": "Bader charges", "method": {"name": "r²SCAN+rVV10, with Bader's analysis of the density", "program": "our DFT code", "known_error": "In our tests on over 100 crystals, our DFT code's and VASP's mean charges of an element differed by 0.01 e in the median, and by about 0.3 e at most, in perchlorates, where our DFT code's match a calculation with all the electrons."}, "notes": ["Sites are numbered by element in the order of the structure's list, and are given only where an element's atoms differ by 0.05 e or more.", "A Bader charge is not an oxidation state: in a salt it's usually smaller, and in an alloy it also counts how the atoms share the space.", "Our own script averages the atoms' charges, and gives any maximum of the density on a bond between two like atoms of a non-metal or metalloid to those atoms.", "The values leave out spin–orbit coupling.", "The remaining notes are on the crystal's structure and ground state.", "A partly filled 5f shell has several states in r²SCAN, and a calculation can end in one that is up to 0.1 eV per atom above the lowest, with another gap and another ranking of the magnetic orders.", "The ground state's moments on neptunium are the spins alone, without the orbital moments that spin–orbit coupling brings. The real moments on neptunium, and their order, may be quite different, or they may vanish.", "r²SCAN+rVV10 can choose the wrong magnetic order, or give one to a crystal that really has none."], "caution": "The crystal's structure or ground state is in some doubt; see the notes after the results.", "values": {"mean_charges_e": {"Cs": 0.75, "Np": 1.71, "Sn": 0.77, "Te": -1.0}, "charges_of_unlike_sites_e": {"Te1": -1.04, "Te2": -0.96}, "mean_basin_volumes_Å3": {"Cs": 40.8, "Np": 23.1, "Sn": 26.1, "Te": 47.5}}, "structure": {"cell": {"a": 8.035, "b": 4.588, "c": 9.091, "beta": 106.37}, "sites": [["Cs", "1a", 0, 0, 0], ["Cs", "1e", 0.5, 0.5, 0], ["Np", "1f", 0, 0.5, 0.5], ["Sn", "1g", 0.5, 0, 0.5], ["Te", "2m", 0.2227, 0, 0.6887], ["Te", "2n", 0.258, 0.5, 0.3115]], "relaxed_in": "r²SCAN+rVV10", "starting_structure": "a calculated one from the Alexandria database"}, "ground_state": {"method": "r²SCAN+rVV10", "program": "our DFT code", "energy_above_hull_meV_per_atom": 54, "magnetic_order": "antiferromagnetic"}, "notes_on_the_results": {"notes": ["The remaining notes are on the crystal's structure and ground state.", "In r²SCAN+rVV10, a gap as narrow as this crystal's is often half the real one, or less."]}, "run_times": {"this_property": ["Our DFT code, r²SCAN+rVV10 single point with Bader charges (16 atoms, 60 k-points, spin-polarised): 1.9 min on 16 vCPUs (Intel Xeon)."]}}